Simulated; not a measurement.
{"formula": "KNa4SnSb3", "space_group": "P2_1/c", "property": "band gap", "method": {"name": "HSE06, without phonons or spin–orbit coupling, but for the values that name the coupling", "program": "dft", "known_error": "In our tests on 27 semiconductors to which it gave under 1 eV, HSE06 missed the measured gap by 0.2 eV on average."}, "notes": ["HSE06's band edges were sought on its k-mesh, at points where the ground state's bands lie at or near their edges, and where its own levels pointed to a narrower gap. So a place that symmetry doesn't fix is usually taken from those bands, and is only rough.", "The change that spin–orbit coupling makes to the gap is from HSE06 made self-consistent with it.", "HSE06's band edges weren't searched for again with the coupling, so its gap with that may really be narrower.", "In our tests on 16 gaps under 4 eV, HSE06 with the coupling was 0.2 eV narrower than measured on average, and it can be 1 eV narrower in an ionic crystal.", "Coordinates of k are in the reciprocal axes of the conventional cell."], "caution": "The crystal's structure or ground state is in some doubt; see the notes after the results.", "structure": {"cell": {"a": 9.113, "b": 8.237, "c": 17.21, "beta": 121.56}, "sites": [["K", "4e", 0.0905, 0.0225, 0.4128], ["Na", "4e", 0.1614, 0.1629, 0.082], ["Na", "4e", 0.1702, 0.6268, 0.7414], ["Na", "4e", 0.2272, 0.5489, 0.4066], ["Na", "4e", 0.4304, 0.5074, 0.2584], ["Sn", "4e", 0.4799, 0.1528, 0.4098], ["Sb", "4e", 0.1656, 0.2399, 0.7606], ["Sb", "4e", 0.2311, 0.7117, 0.585], ["Sb", "4e", 0.4864, 0.201, 0.5775]], "relaxed_in": "r²SCAN+rVV10", "starting_structure": "a calculated one from the Materials Project"}, "values": {"band_gap_eV": 0.87, "gap_type": "indirect", "valence_top_at": "Γ", "conduction_bottom_at": "near k = (0, 0.43, 0)", "least_direct_gap_eV": 1.11, "least_direct_gap_at": "near k = (0, 0.43, 0)", "band_gap_with_spin_orbit_eV": 0.71, "least_direct_gap_with_spin_orbit_eV": 1.02}, "ground_state": {"method": "r²SCAN+rVV10", "program": "dft", "energy_above_hull_meV_per_atom": 3, "band_gap_eV": 0.62, "band_gap_with_spin_orbit_eV": 0.49, "magnetic_order": "none"}, "notes_on_the_results": {"notes": ["The remaining notes are on the crystal's structure and ground state.", "The ground state's band edges weren't searched for again with spin–orbit coupling, so its gap with that may be too wide."]}, "run_times": {"this_property": ["HSE06 single point with band energies, 2 runs (36 atoms, 4 k-points): 33 s (bands at 1 k-point) and 54 s (bands at 7 k-points) on 32 vCPUs (AMD EPYC).", "HSE06+SOC single point with band energies (36 atoms, 4 k-points, bands at 1 k-point): 2.5 min on 32 vCPUs (AMD EPYC).", "Together these used 2.1 vCPU-hours."]}}